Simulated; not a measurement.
{"formula": "RbNaFeCl4", "space_group": "P2_1", "property": "refractive index and optical absorption", "method": {"name": "r²SCAN+U+rVV10 by independent particles, moved to HSE06's gap, without excitons, local fields, phonons or spin–orbit coupling", "program": "dft", "known_error": "We have no test on magnets, and in our tests on 54 other crystals with direct gaps over 1.2 eV, it missed the refractive index measured below the gap by 3% on average."}, "notes": ["In a magnet one shift for all transitions is crude, and those within an ion's own shell, which colour many such crystals, are missing.", "The onsets share the error of HSE06's gap. In our tests on 44 magnetic insulators of 3d metals, HSE06 missed the measured gap, mostly an edge of absorption, by 0.7 eV on average, and was usually too wide.", "The remaining notes are on the crystal's structure and ground state.", "In our tests on five chlorides and bromides, the gap in r²SCAN with a U was up to 1.5 eV too narrow.", "r²SCAN+U+rVV10 can choose the wrong magnetic order, or give one to a crystal that really has none.", "With a U, an order of the d orbitals can distort a crystal far more than it really does."], "caution": "Some of these results are doubtful; see the notes after them.", "structure": {"cell": {"a": 6.73, "b": 6.867, "c": 8.561, "beta": 108.16}, "sites": [["Rb", "2a", 0.2434, 0, 0.4349], ["Na", "2a", 0.2795, 0.0128, 0.9457], ["Fe", "2a", 0.2685, 0.4932, 0.1688], ["Cl", "2a", 0.0326, 0.372, 0.9306], ["Cl", "2a", 0.0929, 0.477, 0.3628], ["Cl", "2a", 0.4758, 0.7443, 0.7776], ["Cl", "2a", 0.4961, 0.2462, 0.7816]], "relaxed_in": "r²SCAN+U+rVV10 (U = 2.5 eV on Fe)", "starting_structure": "a calculated one from the Alexandria database"}, "values": {"refractive_index_at_long_wavelengths": 1.65, "electronic_permittivity": 2.73, "refractive_index_at_589_nm": 1.68, "refractive_index_at_589_nm_by_polarisation": {"at 12° from c": 1.67, "along b": 1.68, "at 30° from a": 1.68}, "birefringence_at_long_wavelengths": 0.009, "birefringence_at_589_nm": 0.01, "abbe_number": 38, "onset_of_direct_absorption_at_1_per_μm_eV": 4.03, "onset_above_band_gap_eV": 0.27, "onset_of_direct_absorption_at_10_per_μm_eV": 5.5, "direct_absorption_at_589_nm_per_μm": 0, "efficiency_of_an_ideal_solar_cell_0.5_μm_thick_by_direct_absorption_percent": 0.0}, "ground_state": {"method": "r²SCAN+U+rVV10", "program": "dft", "energy_above_hull_meV_per_atom": 63, "magnetic_order": "antiferromagnetic"}, "notes_on_the_results": {"notes": ["Every transition is moved up by 0.70 eV, which makes the least direct gap 3.77 eV, as in HSE06. That is also its band gap, to within 0.02 eV.", "The transition across r²SCAN+U+rVV10's least direct gap, at Γ, is forbidden or nearly so: its Kane energy 2|p|²/m is under 0.01 eV. The first transition at that point whose mean Kane energy is 1 eV or more lies 2.00 eV higher.", "Some polarisation reaches 1 per μm at 4.02 eV, but from 4.36 to 4.94 eV none does, and only at 5.11 eV do they all. The first polarisation lies perpendicular to the ab plane and the last at 3° from c, 19° apart. In between, the strongest absorption falls back to 0.00 per μm, at 4.48 eV.", "Up to 11 eV, the mean ε₂, smoothed by 0.1 eV, has peaks of 0.12 at 4.1 eV and 0.86 at 5.8 eV.", "A weaker band lies below the main absorption, and the onset at 1 per μm may be either's.", "The remaining notes are on the crystal's structure and ground state.", "The crystal's relaxation moved far from the starting structure.", "The crystal's relaxation began in space group P2_1/m with 14 atoms in the primitive cell, and didn't keep that symmetry."]}, "run_times": {"this_property": ["HSE06 single point with band energies (14 atoms, 18 k-points, bands at 7 k-points, spin-polarised): 92 s on 16 vCPUs (Intel Xeon).", "r²SCAN+U+rVV10 single point with independent-particle optics (14 atoms, 96 k-points, 48-point k-mesh for the optics, 140 bands, k·p interpolation between the k-points, spin-polarised): 1.7 min on 16 vCPUs (Intel Xeon).", "r²SCAN+U+rVV10 single point with independent-particle optics (14 atoms, 96 k-points, 1 k-point for the optics, 40 empty bands, spin-polarised): 2.5 min on 16 vCPUs (Intel Xeon).", "Together these used 92 vCPU-minutes."]}}